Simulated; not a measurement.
{"formula": "Tl2Ce2US6", "space_group": "C2/m", "property": "altermagnetism and spin splitting", "method": {"name": "r²SCAN+rVV10", "program": "dft", "known_error": "Its classing of a given order agreed with a second analysis for all 137 antiferromagnets in our tests, so it is as sure as the calculated order and structure."}, "notes": ["These values belong to the calculated collinear order, which may well not be the real one, and another order would have others.", "The values leave out spin–orbit coupling.", "The remaining notes are on the crystal's structure and ground state.", "r²SCAN leaves the 4f electron of trivalent Ce at the Fermi level, which can make an insulator a metal. A partly filled 4f shell has several states in r²SCAN, and a calculation can end in one that is up to 0.1 eV per atom above the lowest.", "A partly filled 5f shell has several states in r²SCAN, and a calculation can end in one that is up to 0.1 eV per atom above the lowest, with another gap and another ranking of the magnetic orders.", "The moments on uranium are the spins alone, without the orbital moment, which opposes the spin and is usually as large or larger. The real moments on uranium, and their order, may be quite different, or they may vanish.", "r²SCAN puts the filled 5f levels of uranium too high and the empty ones too low, so the real gap may be much wider than r²SCAN's.", "r²SCAN+rVV10 can choose the wrong magnetic order, or give one to a crystal that really has none."], "caution": "The crystal's structure or ground state is in some doubt; see the notes after the results.", "structure": {"cell": {"a": 7.2, "b": 12.456, "c": 7.719, "beta": 108.42}, "sites": [["Tl", "4g", 0, 0.1696, 0], ["Ce", "4h", 0, 0.3338, 0.5], ["U", "2c", 0, 0, 0.5], ["S", "4i", 0.2467, 0, 0.2979], ["S", "8j", 0.2258, 0.1614, 0.6992]], "relaxed_in": "r²SCAN+rVV10", "starting_structure": "a calculated one from the Alexandria database"}, "values": {"is_altermagnet": false, "largest_spin_moment_within_a_sphere_μB": 1.91}, "ground_state": {"method": "r²SCAN+rVV10", "program": "dft", "energy_above_hull_meV_per_atom": 74, "magnetic_order": "antiferromagnetic"}, "notes_on_the_results": {"notes": ["In the calculated order, U spins are opposed in 2/3 of the U–U pairs at 7.20 Å and in all at 7.72 Å. In the calculated order, Ce spins are opposed in all of the Ce–Ce pairs at 4.14 Å and in half at 4.16 Å. The real crystal's pattern can be another.", "It isn't an altermagnet, since a translation takes one spin's atoms to the other's, which makes the two spins' bands the same at every k-point. None of the orders that were searched is one.", "The remaining notes are on the crystal's structure and ground state.", "In its magnetic order, a distortion strains the crystal by up to 0.3%, which is averaged out in the structure that is given."]}}